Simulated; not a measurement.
{"formula": "BaTh(PO4)2", "space_group": "C2/c", "property": "spin–orbit splittings at the band edges", "method": {"name": "r²SCAN with spin–orbit coupling", "program": "dft", "known_error": "In our tests on 11 semiconductors with no atom heavier than tellurium, r²SCAN's split-off energies were typically 5% under the measured ones (in Carrier and Wei, arXiv:cond-mat/0403409), while its gaps are usually too narrow, and its spin splittings have had only one test against measurement (Sakano et al., arXiv:1205.3005)."}, "notes": ["The bands, and so the gap, were made self-consistent with spin–orbit coupling, with no atom moved.", "The crystal has an inversion, which with time reversal keeps every level twofold, so no band's spins are split.", "Coordinates of k are in the reciprocal axes of the conventional cell.", "The remaining notes are on the crystal's structure and ground state.", "The gap in r²SCAN is typically 20 to 30% too narrow, by our tests.", "With spin–orbit coupling a gap in r²SCAN is usually too narrow, so it needn't be nearer the real one than the gap without."], "values": {"r²SCAN_gap_without_the_coupling_eV": 5.83, "r²SCAN_gap_with_the_coupling_eV": 5.73, "valence_top_at": "zone-boundary point k = (1, 0, 0)", "conduction_bottom_at": "zone-boundary point k = (1, 0, 0)", "valence_spin_splitting_meV": 0, "valence_spin_splitting_coefficient_α_eV_Å": 0, "conduction_spin_splitting_meV": 0, "conduction_spin_splitting_coefficient_α_eV_Å": 0}, "structure": {"cell": {"a": 12.769, "b": 5.453, "c": 9.544, "beta": 101.76}, "sites": [["Ba", "4c", 0.25, 0.25, 0], ["Th", "4e", 0, 0.1774, 0.25], ["P", "8f", 0.0919, 0.2654, 0.6089], ["O", "8f", 0.0267, 0.1905, 0.9116], ["O", "8f", 0.1112, 0.4819, 0.1801], ["O", "8f", 0.1274, 0.2775, 0.4641], ["O", "8f", 0.1537, 0.0603, 0.7034]], "relaxed_in": "r²SCAN", "starting_structure": "a calculated one from the Materials Project"}, "ground_state": {"method": "r²SCAN", "program": "dft", "energy_above_hull_meV_per_atom": 0, "magnetic_order": "none"}, "notes_on_the_results": {"notes": ["Without the coupling, neither edge is a threefold level that lies clear of the other bands, so no split-off energy is given."]}, "run_times": {"this_property": ["r²SCAN+SOC single point with band energies (24 atoms, 30 k-points, with a search for the band edges over many further k-points): 37 s on 16 vCPUs (AMD EPYC)."]}}